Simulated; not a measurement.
{"formula": "C4H32Ca3O26P2", "space_group": "P-1", "property": "electric field gradients and quadrupole couplings", "method": {"name": "r²SCAN+rVV10", "program": "dft", "known_error": "In our tests on 74 crystals, 83 quadrupole couplings of various elements lay typically 10% from the measured ones, and within 25% four times in five, though small ones can be far off."}, "notes": ["The gradients are for atoms at rest. Vzz is the tensor's principal value of largest size. A coupling is the size of eQVzz/h, for the isotope's tabulated quadrupole moment Q (Stone, IAEA, INDC(NDS)-0833, 2021). A site's number counts its element's sites in the structure's order.", "Our tests had no ²H. Where water or a CH₃, NH₃ or NH₄ group turns, a measured coupling is an average, and can be far smaller.", "The remaining notes are on the crystal's structure and ground state.", "In a crystal of molecules, the gap in r²SCAN+rVV10 was typically 35 to 45% narrower than by G₀W₀ in our tests."], "caution": "Some of these results are doubtful; see the notes after them.", "values": {"sites": {"Ca1": {"Vzz_1e21_V_per_m2": -2.9, "asymmetry": 0.77, "isotope": "43Ca", "quadrupole_coupling_size_MHz": 2.86, "highest_NQR_line_MHz": 0.574}, "Ca2": {"Vzz_1e21_V_per_m2": 1.43, "asymmetry": 0.25, "isotope": "43Ca", "quadrupole_coupling_size_MHz": 1.41, "highest_NQR_line_MHz": 0.301}, "H1": {"Vzz_1e21_V_per_m2": 3.21, "asymmetry": 0.13, "isotope": "2H", "quadrupole_coupling_size_MHz": 0.222, "highest_NQR_line_MHz": 0.173}, "H2": {"Vzz_1e21_V_per_m2": 2.59, "asymmetry": 0.08, "isotope": "2H", "quadrupole_coupling_size_MHz": 0.179, "highest_NQR_line_MHz": 0.137}, "H3": {"Vzz_1e21_V_per_m2": 3.58, "asymmetry": 0.16, "isotope": "2H", "quadrupole_coupling_size_MHz": 0.247, "highest_NQR_line_MHz": 0.195}, "H4": {"Vzz_1e21_V_per_m2": 3.51, "asymmetry": 0.12, "isotope": "2H", "quadrupole_coupling_size_MHz": 0.242, "highest_NQR_line_MHz": 0.189}, "H5": {"Vzz_1e21_V_per_m2": 3.92, "asymmetry": 0.1, "isotope": "2H", "quadrupole_coupling_size_MHz": 0.271, "highest_NQR_line_MHz": 0.21}, "H6": {"Vzz_1e21_V_per_m2": 3.29, "asymmetry": 0.11, "isotope": "2H", "quadrupole_coupling_size_MHz": 0.227, "highest_NQR_line_MHz": 0.177}, "H7": {"Vzz_1e21_V_per_m2": 3.22, "asymmetry": 0.09, "isotope": "2H", "quadrupole_coupling_size_MHz": 0.223, "highest_NQR_line_MHz": 0.172}, "H8": {"Vzz_1e21_V_per_m2": 3.39, "asymmetry": 0.13, "isotope": "2H", "quadrupole_coupling_size_MHz": 0.235, "highest_NQR_line_MHz": 0.184}, "H9": {"Vzz_1e21_V_per_m2": 3.02, "asymmetry": 0.1, "isotope": "2H", "quadrupole_coupling_size_MHz": 0.209, "highest_NQR_line_MHz": 0.162}, "H10": {"Vzz_1e21_V_per_m2": 3.98, "asymmetry": 0.1, "isotope": "2H", "quadrupole_coupling_size_MHz": 0.275, "highest_NQR_line_MHz": 0.213}, "H11": {"Vzz_1e21_V_per_m2": 4.08, "asymmetry": 0.12, "isotope": "2H", "quadrupole_coupling_size_MHz": 0.282, "highest_NQR_line_MHz": 0.219}, "H12": {"Vzz_1e21_V_per_m2": 3.09, "asymmetry": 0.14, "isotope": "2H", "quadrupole_coupling_size_MHz": 0.214, "highest_NQR_line_MHz": 0.168}, "H13": {"Vzz_1e21_V_per_m2": 3.4, "asymmetry": 0.13, "isotope": "2H", "quadrupole_coupling_size_MHz": 0.235, "highest_NQR_line_MHz": 0.184}, "H14": {"Vzz_1e21_V_per_m2": 3.09, "asymmetry": 0.15, "isotope": "2H", "quadrupole_coupling_size_MHz": 0.214, "highest_NQR_line_MHz": 0.168}, "H15": {"Vzz_1e21_V_per_m2": 3.84, "asymmetry": 0.12, "isotope": "2H", "quadrupole_coupling_size_MHz": 0.266, "highest_NQR_line_MHz": 0.207}, "H16": {"Vzz_1e21_V_per_m2": 3.4, "asymmetry": 0.12, "isotope": "2H", "quadrupole_coupling_size_MHz": 0.235, "highest_NQR_line_MHz": 0.183}, "C1": {"Vzz_1e21_V_per_m2": 3.92, "asymmetry": 0.25}, "C2": {"Vzz_1e21_V_per_m2": 3.93, "asymmetry": 0.32}, "P": {"Vzz_1e21_V_per_m2": 0.36, "asymmetry": 0.64}, "O1": {"Vzz_1e21_V_per_m2": 7.62, "asymmetry": 0.21, "Vzz_axis": "towards a neighbouring P", "isotope": "17O", "quadrupole_coupling_size_MHz": 4.72, "highest_NQR_line_MHz": 1.4}, "O2": {"Vzz_1e21_V_per_m2": -12.3, "asymmetry": 0.86, "Vzz_axis": "at 89° to the line to its nearest atom, an H", "isotope": "17O", "quadrupole_coupling_size_MHz": 7.6, "highest_NQR_line_MHz": 2.06}, "O3": {"Vzz_1e21_V_per_m2": 7.79, "asymmetry": 0.2, "Vzz_axis": "towards a neighbouring P", "isotope": "17O", "quadrupole_coupling_size_MHz": 4.82, "highest_NQR_line_MHz": 1.44}, "O4": {"Vzz_1e21_V_per_m2": -16.9, "asymmetry": 0.92, "Vzz_axis": "at 89° to the line to its nearest atom, an H", "isotope": "17O", "quadrupole_coupling_size_MHz": 10.5, "highest_NQR_line_MHz": 2.8}, "O5": {"Vzz_1e21_V_per_m2": -11.7, "asymmetry": 0.77, "Vzz_axis": "at 89° to its shortest bond (to C)", "isotope": "17O", "quadrupole_coupling_size_MHz": 7.24, "highest_NQR_line_MHz": 1.99}, "O6": {"Vzz_1e21_V_per_m2": -13.7, "asymmetry": 0.85, "Vzz_axis": "at 88° to the line to its nearest atom, an H", "isotope": "17O", "quadrupole_coupling_size_MHz": 8.49, "highest_NQR_line_MHz": 2.3}, "O7": {"Vzz_1e21_V_per_m2": -11.3, "asymmetry": 0.96, "Vzz_axis": "at 89° to the line to its nearest atom, an H", "isotope": "17O", "quadrupole_coupling_size_MHz": 7.02, "highest_NQR_line_MHz": 1.87}, "O8": {"Vzz_1e21_V_per_m2": -12.3, "asymmetry": 0.8, "Vzz_axis": "at 90° to the line to its nearest atom, an H", "isotope": "17O", "quadrupole_coupling_size_MHz": 7.59, "highest_NQR_line_MHz": 2.07}, "O9": {"Vzz_1e21_V_per_m2": -14.3, "asymmetry": 0.82, "Vzz_axis": "at 89° to the line to its nearest atom, an H", "isotope": "17O", "quadrupole_coupling_size_MHz": 8.86, "highest_NQR_line_MHz": 2.42}, "O10": {"Vzz_1e21_V_per_m2": -12.5, "asymmetry": 0.53, "Vzz_axis": "at 89° to its shortest bond (to C)", "isotope": "17O", "quadrupole_coupling_size_MHz": 7.75, "highest_NQR_line_MHz": 2.21}, "O11": {"Vzz_1e21_V_per_m2": -14.0, "asymmetry": 0.83, "Vzz_axis": "at 89° to the line to its nearest atom, an H", "isotope": "17O", "quadrupole_coupling_size_MHz": 8.68, "highest_NQR_line_MHz": 2.36}, "O12": {"Vzz_1e21_V_per_m2": 7.66, "asymmetry": 0.19, "Vzz_axis": "towards a neighbouring P", "isotope": "17O", "quadrupole_coupling_size_MHz": 4.74, "highest_NQR_line_MHz": 1.41}, "O13": {"Vzz_1e21_V_per_m2": -13.9, "asymmetry": 0.78, "Vzz_axis": "at 89° to the line to its nearest atom, an H", "isotope": "17O", "quadrupole_coupling_size_MHz": 8.59, "highest_NQR_line_MHz": 2.36}}}, "structure": {"cell": {"a": 6.158, "b": 9.174, "c": 11.151, "alpha": 66.75, "beta": 85.94, "gamma": 86.79}, "sites": [["Ca", "1a", 0, 0, 0], ["Ca", "2i", 0.4389, 0.3945, 0.2893], ["H", "2i", 0.04, 0.4994, 0.684], ["H", "2i", 0.0679, 0.8613, 0.7644], ["H", "2i", 0.0544, 0.1577, 0.4148], ["H", "2i", 0.0915, 0.6537, 0.239], ["H", "2i", 0.1114, 0.5362, 0.8506], ["H", "2i", 0.1576, 0.2585, 0.5462], ["H", "2i", 0.2125, 0.6605, 0.5196], ["H", "2i", 0.282, 0.5017, 0.9543], ["H", "2i", 0.2861, 0.4771, 0.5577], ["H", "2i", 0.2934, 0.8917, 0.5419], ["H", "2i", 0.321, 0.8019, 0.9108], ["H", "2i", 0.3984, 0.2347, 0.5858], ["H", "2i", 0.3764, 0.287, 0.8895], ["H", "2i", 0.3987, 0.9738, 0.8288], ["H", "2i", 0.4038, 0.7559, 0.1703], ["H", "2i", 0.4345, 0.95, 0.6275], ["C", "2i", 0.108, 0.1336, 0.2454], ["C", "2i", 0.2122, 0.2364, 0.1141], ["P", "2i", 0.2023, 0.9247, 0.3008], ["O", "2i", 0.0879, 0.8418, 0.4362], ["O", "2i", 0.0915, 0.5399, 0.259], ["O", "2i", 0.1384, 0.859, 0.2025], ["O", "2i", 0.1586, 0.1933, 0.3396], ["O", "2i", 0.1721, 0.2077, 0.0162], ["O", "2i", 0.2377, 0.5807, 0.8698], ["O", "2i", 0.2728, 0.5649, 0.5885], ["O", "2i", 0.2979, 0.3116, 0.5245], ["O", "2i", 0.3081, 0.9095, 0.9067], ["O", "2i", 0.3339, 0.3447, 0.1085], ["O", "2i", 0.3664, 0.8583, 0.6231], ["O", "2i", 0.4489, 0.923, 0.3113], ["O", "2i", 0.4902, 0.33, 0.82]], "relaxed_in": "r²SCAN+rVV10", "starting_structure": "a measured one from the Crystallography Open Database"}, "ground_state": {"method": "r²SCAN+rVV10", "program": "dft", "energy_above_hull_meV_per_atom": 59, "magnetic_order": "none"}, "notes_on_the_results": {"notes": ["By Löwdin's projections, O11's p orbital along the axis of Vzz holds 1.93 electrons, and the two across it 1.57 each on average; O4's p orbital along the axis of Vzz holds 1.92 electrons, and the two across it 1.49 each on average; O9's p orbital along the axis of Vzz holds 1.94 electrons, and the two across it 1.57 each on average. These counts move charge from anions to cations, so they compare only between sites with like neighbours, and to about 0.03 electron. In our tests such counts followed large changes of a gradient, but not always those of about 10%.", "Where the asymmetry is near 1, Vzz's sign and axis say little."]}, "run_times": {"this_property": ["r²SCAN+rVV10 single point with electric field gradients (67 atoms, 72 k-points): 34 s on 16 vCPUs (Intel Xeon).", "r²SCAN+rVV10 single point (67 atoms, 72 k-points): 52 s on 16 vCPUs (Intel Xeon).", "Together these used 23 vCPU-minutes."]}}